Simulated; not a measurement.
{"formula": "PtGaSn", "space_group": "F-43m", "property": "relaxed structure and formation energy", "method": {"name": "r²SCAN", "program": "our DFT code", "known_error": "On alloys and other crystals with few anions or none in our tests, it missed measured formation enthalpies by 0.05 eV per atom and volumes by 1.5% on average. Its competing phases and elements may have used one too. Put on one zero, their energies agreed within 0.13 meV per atom in nine of ten, but about one magnetic run in fifty ended in another state."}, "notes": ["A learned potential took the relaxation's first steps, and DFT finished it. No distortion of lower symmetry was looked for, except any that an order of spins or orbitals brings, so the crystal may be unstable against one.", "The values with spin–orbit coupling rest on a further run, with no atom moved. All the others leave it out. In our tests on six compounds, our DFT code and VASP differed by 0.01 eV per atom on average in the coupling's effect on the formation energy.", "The hull is built from a list of measured and predicted phases of these elements, in the same method. Most of those were relaxed by a learned potential and then loosely by DFT, which in a few left the potential's cell as it was.", "In our tests the cohesive energies of 22 transition metals missed by 0.4 eV per atom on average, and a compound carries its elements' errors in proportion.", "The states at the Fermi level are averaged over about 0.1 eV.", "The formation energy is relative to fcc Pt, α-Ga and grey Sn.", "Our list of phases has no other structure of this formula, so none was compared.", "r²SCAN puts grey tin, the reference for Sn, about 0.1 eV per atom too far below white tin, the metal (against the real difference in Mehl et al., arXiv:2010.07168). So a metal's formation energy can be about 0.1 eV too high for each Sn atom, as our fit to measured intermetallics also finds, with a wide scatter. That changes its energy above the hull only where elemental Sn is a competing phase."], "structure": {"cell": {"a": 6.213}, "sites": [["Pt", "4a", 0, 0, 0], ["Ga", "4c", 0.25, 0.25, 0.25], ["Sn", "4d", 0.75, 0.75, 0.75]], "relaxed_in": "r²SCAN", "before_relaxation": {"source": "a calculated one from the Open Quantum Materials Database", "space_group": "F-43m", "cell": {"a": 6.279}, "sites": [["Pt", "4a", 0, 0, 0], ["Ga", "4c", 0.25, 0.25, 0.25], ["Sn", "4d", 0.75, 0.75, 0.75]]}}, "values": {"formation_energy_eV_per_atom": -0.54, "energy_above_hull_meV_per_atom": 0, "cohesive_energy_eV_per_atom": 4.47, "band_gap_eV": 0.0, "states_at_fermi_level_per_eV_per_atom": 0.3, "unenhanced_sommerfeld_coefficient_mJ_per_K2_per_mol_of_atoms": 0.7, "density_g_per_cm3": 10.62, "volume_Å3_per_atom": 19.99, "magnetic_order": "none", "formation_energy_with_spin_orbit_eV_per_atom": -0.526, "band_gap_with_spin_orbit_eV": 0.0, "states_at_fermi_level_with_spin_orbit_per_eV_per_atom": 0.29, "dimensions_of_bonding": 3, "is_polar": false, "nearest_neighbours_Å": {"Pt–Ga": 2.69, "Pt–Sn": 2.69}, "neighbours": {"Pt": "4 Ga at 2.69 Å and 4 Sn at 2.69 Å", "Ga": "4 Pt at 2.69 Å and 6 Sn at 3.11 Å", "Sn": "4 Pt at 2.69 Å and 6 Ga at 3.11 Å"}, "lowest_mixture_of_other_formulas": [{"formula": "PtGa2", "space_group": "Fm-3m", "share_of_atoms": 0.5, "formation_energy_eV_per_atom": -0.63, "structure_is_from": "the Materials Project"}, {"formula": "PtSn2", "space_group": "Fm-3m", "share_of_atoms": 0.5, "formation_energy_eV_per_atom": -0.438, "structure_is_from": "the Materials Project"}], "energy_above_that_mixture_meV_per_atom": -6}, "notes_on_the_results": {"notes": ["The relaxed crystal is itself among the listed phases, one from OQMD.", "No lower state came from starting with parallel spins."]}, "run_times": {"relaxation_and_ground_state": ["The learned potential PET-MAD, first guess at the structure, which DFT may not use (3 atoms): 10 s on 4 vCPUs (AMD EPYC).", "Our DFT code, r²SCAN single point, 4 runs (3 atoms): from 5 s (8×8×8 k-mesh, light settings) to 7 s (8×8×8 k-mesh, spin-polarised, light settings) on 4 vCPUs (AMD EPYC), summing to 24 s.", "Our DFT code, r²SCAN relaxation, 2 runs (3 atoms, 4 steps): 8 s (9×9×9 k-mesh) and 15 s (15×15×15 k-mesh) on 4 vCPUs (AMD EPYC).", "Our DFT code, r²SCAN single point with band energies (3 atoms, 9×9×9 k-mesh, bands at 132 k-points): 8 s on 4 vCPUs (AMD EPYC).", "Our DFT code, r²SCAN single point with density of states (3 atoms, 13×13×13 k-mesh): 8 s on 4 vCPUs (AMD EPYC).", "Our DFT code, r²SCAN+SOC single point with density of states (3 atoms, 13×13×13 k-mesh): 9 s on 16 vCPUs (AMD EPYC).", "Together these used 7.3 vCPU-minutes."]}}